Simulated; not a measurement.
{"formula": "La3MgAl", "space_group": "Cmcm", "property": "Bader charges", "method": {"name": "r²SCAN, with Bader's analysis of the density", "program": "our DFT code", "known_error": "In our tests on over 100 crystals, our DFT code's and VASP's mean charges of an element differed by 0.01 e in the median, and by about 0.3 e at most, in perchlorates, where our DFT code's match a calculation with all the electrons."}, "notes": ["Sites are numbered by element in the order of the structure's list, and are given only where an element's atoms differ by 0.05 e or more.", "A Bader charge is not an oxidation state: in a salt it's usually smaller, and in an alloy it also counts how the atoms share the space.", "Our own script averages the atoms' charges, and gives any maximum of the density on a bond between two like atoms of a non-metal or metalloid to those atoms.", "Electrons between the atoms, as in an electride, count as an atom's unless the density has a maximum there.", "The remaining notes are on the crystal's structure and ground state.", "r²SCAN can give a metal moments that are too large, or that the real one lacks, and can choose the wrong order."], "caution": "The crystal's structure or ground state is in some doubt; see the notes after the results.", "structure": {"cell": {"a": 5.561, "b": 20.211, "c": 5.555}, "sites": [["La", "4c", 0, 0.0631, 0.25], ["La", "4c", 0, 0.2495, 0.25], ["La", "4c", 0, 0.4359, 0.25], ["Mg", "4c", 0, 0.6567, 0.25], ["Al", "4c", 0, 0.8425, 0.25]], "relaxed_in": "r²SCAN", "starting_structure": "a calculated one from the Alexandria database"}, "values": {"mean_charges_e": {"La": 0.64, "Mg": -0.22, "Al": -1.71}, "charges_of_unlike_sites_e": {"La1": 0.51, "La2": 0.88, "La3": 0.53}, "mean_basin_volumes_Å3": {"La": 31.5, "Mg": 24.2, "Al": 37.4}}, "ground_state": {"method": "r²SCAN", "program": "our DFT code", "energy_above_hull_meV_per_atom": 36, "magnetic_order": "antiferromagnetic", "kind_of_order_is_decided_in_this_method": false}, "notes_on_the_results": {"notes": ["The remaining notes are on the crystal's structure and ground state.", "The magnetic order is undecided, since the lowest states are too close to rank with confidence.", "In its magnetic order, a distortion shifts atoms by up to 0.01 Å, which is averaged out in the structure that is given."]}, "run_times": {"this_property": ["Our DFT code, r²SCAN single point with Bader charges (20 atoms, 192 k-points, spin-polarised): 3.3 min on 16 vCPUs (AMD EPYC)."]}}